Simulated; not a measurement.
{"formula": "HfZn2", "space_group": "Fd-3m", "property": "relaxed structure and ground state", "method": {"name": "LAK", "program": "VASP 6.6.1", "in_general": "The crystal is relaxed with density functional theory in VASP, a plane-wave PAW code, using LAK, a meta-GGA functional, with spin. DFT starts from a learned potential's guess (PET-MAD or PET-OMat) where that lies near the starting structure, and from the starting structure too where the guess goes far. A few collinear magnetic orders are tried wherever a moment survives, and the relaxation keeps the starting symmetry unless such an order lowers it. All this is at 0 K, for perfectly ordered crystals, without zero-point energy, spin–orbit coupling, a Hubbard U or long-range dispersion forces. VASP gives the energies, forces and stresses, and our own optimiser moves the atoms and the cell, with the stress corrected for the finite cutoff."}, "structure": {"origin_choice": 2, "cell": {"a": 7.399}, "sites": [["Hf", "8a", 0.125, 0.125, 0.125], ["Zn", "16d", 0.5, 0.5, 0.5]], "relaxed_in": "LAK", "starting_structure": "a measured one from the Crystallography Open Database", "before_relaxation": {"space_group": "Fd-3m", "origin_choice": 2, "cell": {"a": 7.32}, "sites": [["Hf", "8a", 0.125, 0.125, 0.125], ["Zn", "16d", 0.5, 0.5, 0.5]]}}, "values": {"volume_Å3_per_atom": 16.88, "density_g_per_cm3": 10.14, "formation_energy_eV_per_atom": -0.28, "band_gap_eV": 0.0, "magnetic_order": "ferromagnetic", "net_spin_moment_μB_per_formula_unit": 1.07, "largest_atomic_spin_moment_μB": 0.65}, "measured": ["Measured at an unlisted temperature: a = 7.320 Å (Zeitschrift für Naturforschung B 36, 1547, 1981; COD 7221109). The relaxed volume is 3.3% larger."], "notes_on_the_results": {"notes": ["Relaxed HfZn₂: space group Fd-3m, 6 atoms in the primitive cell, 16.88 Å³ per atom, 10.14 g/cm³", "Neighbours: Hf has 12 Zn at 3.07 Å and 4 Hf at 3.20 Å. Zn has 6 Zn at 2.62 Å and 6 Hf at 3.07 Å [icosahedron].", "Formation energy: −0.280 eV per atom, from hcp Hf (space group P6_3/mmc) and hcp Zn (space group P6_3/mmc).", "Magnetism: ferromagnetic, with a net moment of 1.07 μB per formula unit (μ₀M = 0.246 T). The moments within atomic spheres, whose radii are about 0.4 of each atom's shortest bond and so grow with it, are Hf 0.65 μB.", "This is the lowest state found from seven collinear starts. On the structure relaxed from parallel spins, rougher runs with fewer k-points give the states these energies in meV per Hf, by the share of Hf–Hf pairs that are opposed: parallel, 0; 1/4 at 3.20 Å and 7/12 at 6.14 Å (0.5 μB on Hf), +54; 1/4 at 3.20 Å and 3/4 at 6.14 Å (0.5 μB on Hf), +57; half at 3.20 Å and half at 6.14 Å (0.4 μB on Hf), +86. With each relaxed and with the full k-points, the best other state of short period lies 55 meV per Hf higher. An order that turns over less often, as with two layers up and two down, or unevenly, as with one spin in four, lies closer to parallel spins, at +50 meV per Hf with the full k-points, but isn't counted as the best other state. The list leaves out further states, from +108 up.", "Band gap (LAK): none, so it is a metal. The density of states at the Fermi level, averaged over about 0.1 eV, is 0.39 per eV per atom. Its spin polarisation is 0%."]}, "run_times": {"this_calculation": ["VASP, LAK single point, 9 runs: from 45 s (6 atoms, 6×6×6 k-mesh, light settings) to 1.9 h (12 atoms, 108 k-points, spin-polarised, light settings) on 4 vCPUs, summing to 4.9 h.", "VASP, LAK single point, 3 runs (spin-polarised): from 8.1 min (12 atoms, 256 k-points) to 31 min (24 atoms, 108 k-points, light settings) on 16 vCPUs, summing to 60 min.", "The learned potential PET-OMat, finite-difference Hessian to precondition DFT's relaxation, 6 runs: from 7 s (12 atoms) to 16 s (24 atoms) on 4 vCPUs, summing to 58 s.", "VASP, LAK relaxation, 5 runs (spin-polarised): from 5.7 min (6 atoms, 6×6×6 k-mesh, 4 steps) to 49 min (24 atoms, 48 k-points, 4 steps) on 16 vCPUs, summing to 2.2 h.", "VASP, LAK relaxation (24 atoms, 120 k-points, spin-polarised, 3 steps): 40 min on 32 vCPUs (AMD EPYC).", "VASP, LAK single point with band energies (6 atoms, 432 k-points, bands at 45 k-points, spin-polarised): 19 min on 16 vCPUs (AMD EPYC).", "Together these used 98 vCPU-hours."]}}